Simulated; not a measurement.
{"formula": "Ag2HgSiSeS3", "space_group": "Cm", "property": "quasiparticle band gap", "method": {"name": "G₀W₀ from r²SCAN with the DFT code's correction for the incomplete basis, without phonons or spin–orbit coupling, but for the values that name the coupling", "program": "The DFT code, with the basis correction from", "known_error": "In our tests on 29 compounds of Ag, G₀W₀ from r²SCAN with the basis correction and the self-energy's diagonal alone missed 16 measured band gaps by 0.2 eV on average (by 7% in the median) and by 0.4 at worst, and was too wide in 4 and too narrow in 12. It lay from 0.27 eV below to 0.70 eV above the 13 measured optical gaps, which excitons can lower, and differed from them by 9% in the median. Spin–orbit coupling was included in those tests."}, "notes": ["For the gap with spin–orbit coupling, each band edge is moved as the coupling moves it in r²SCAN.", "Coordinates of k are in the reciprocal axes of the conventional cell."], "structure": {"cell": {"a": 8.042, "b": 7.894, "c": 7.048, "beta": 124.17}, "sites": [["Ag", "4b", 0, 0.2235, 0], ["Hg", "2a", 0.4658, 0, 0.4936], ["Si", "2a", 0.9671, 0, 0.4786], ["Se", "2a", 0.3106, 0, 0.7364], ["S", "2a", 0.8572, 0, 0.6923], ["S", "4b", 0.3718, 0.2835, 0.2588]], "relaxed_in": "r²SCAN", "starting_structure": "a calculated one from the Open Quantum Materials Database"}, "values": {"band_gap_eV": 1.52, "gap_type": "indirect", "valence_top_at": "near k = (0.87, 0, −0.24)", "conduction_bottom_at": "Γ", "least_direct_gap_eV": 1.71, "least_direct_gap_at": "Γ", "numerical_error_eV": 0.25, "quasiparticle_weight_at_valence_top": 0.76, "quasiparticle_weight_at_conduction_bottom": 0.79, "gap_between_the_same_states_in_r²SCAN_eV": 0.69, "gap_between_the_same_states_with_bare_exchange_eV": 7.1, "band_gap_with_spin_orbit_eV": 1.51, "least_direct_gap_with_spin_orbit_eV": 1.7}, "ground_state": {"method": "r²SCAN", "program": "dft", "energy_above_hull_meV_per_atom": 29, "band_gap_eV": 0.69, "band_gap_with_spin_orbit_eV": 0.68, "magnetic_order": "none"}, "notes_on_the_results": {"notes": ["On 72 k-points, with the screening and the empty bands cut off at 100 eV, G₀W₀'s gap is an unconverged 1.30 eV between the final edge states. Extrapolating the mesh, from 32 and 72 points, changes that by +0.03 eV. The DFT code's own correction for the incomplete basis, taken from two further runs on that finer mesh, one without it and one with it and with the program's own choice of bands and screening cutoff, changes it by +0.19 eV. An edge lies between the mesh's points, where the correction is interpolated. The numerical error is about ±0.25 eV, mostly from the basis. The basis's share of that error isn't measured for this crystal, but is taken as 40% of the correction, and at least 0.25 eV.", "The compact d levels of Ag converge very slowly with the basis in GW, so where they form a band edge, the gap rests on the DFT code's correction for that basis, and may be off by a few tenths of an eV.", "Spin–orbit coupling changes r²SCAN's gap by under 0.02 eV.", "As is usual, this G₀W₀ takes only the self-energy's diagonal, and linearises the quasiparticle equation. The weights Z are from the runs without the basis correction.", "The DFT code gives the quasiparticle levels and their correction for the basis, and our own scripts extrapolate them in k-points and interpolate them onto a denser mesh of k-points."]}, "run_times": {"this_property": ["G₀W₀@r²SCAN quasiparticle energies with their ground state (8 atoms, 32 k-points, 468 bands, 100 eV screening cutoff): 28 s on 4 vCPUs (AMD EPYC).", "G₀W₀@r²SCAN quasiparticle energies with their ground state (8 atoms, 72 k-points, 468 bands, 100 eV screening cutoff): 30 s on 16 vCPUs (AMD EPYC).", "r²SCAN single point with band energies, 2 runs (8 atoms, 128 k-points): 8 s (bands at 2 k-points) and 20 s (bands at 30 k-points) on 4 vCPUs.", "G₀W₀@r²SCAN quasiparticle energies without the basis correction, with their ground state (8 atoms, 72 k-points, 468 bands, 100 eV screening cutoff): 2.8 min on 4 vCPUs (Intel Xeon).", "G₀W₀@r²SCAN quasiparticle energies with the basis correction, with their ground state (8 atoms, 72 k-points, 290 bands, 100 eV screening cutoff): 2.8 min on 4 vCPUs (Intel Xeon).", "r²SCAN+SOC single point with band energies (8 atoms, 75 k-points, with a search for the band edges over many further k-points): 13 s on 16 vCPUs (AMD EPYC).", "Together these used 38 vCPU-minutes."]}}